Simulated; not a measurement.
{"formula": "Sr5Te4Se", "space_group": "I4/mmm", "property": "refractive index and optical absorption", "method": {"name": "r²SCAN with spin–orbit coupling, by independent particles, with the shift that would give HSE06's gap without the coupling, and without excitons, local fields or phonons", "program": "dft", "known_error": "In our tests it missed 15 measured gaps of compounds of Tl, Pb or Bi by 0.4 eV on average, mostly too low, and eight refractive indices were 4% too high."}, "notes": ["Each transition is smeared by 0.1 eV, which limits how well an onset is placed.", "The onsets share the error of HSE06's gap. In our tests on 150 semiconductors to which it gave 1 to 4 eV, HSE06 missed the measured gap by 0.3 eV on average, and was up to about 1 eV too narrow in ionic ones.", "The remaining notes are on the crystal's structure and ground state.", "The gap in r²SCAN+rVV10 is typically 20 to 30% too narrow, by our tests.", "With spin–orbit coupling a gap in r²SCAN+rVV10 is usually too narrow, so it needn't be nearer the real one than the gap without."], "structure": {"cell": {"a": 4.664, "c": 32.897}, "sites": [["Sr", "2a", 0, 0, 0], ["Sr", "4e", 0, 0, 0.2], ["Sr", "4e", 0, 0, 0.4043], ["Te", "4e", 0, 0, 0.099], ["Te", "4e", 0, 0, 0.3016], ["Se", "2b", 0, 0, 0.5]], "relaxed_in": "r²SCAN+rVV10", "starting_structure": "a calculated one from the Alexandria database"}, "values": {"refractive_index_at_long_wavelengths": 2.3, "electronic_permittivity": 5.3, "refractive_index_at_589_nm": 2.47, "refractive_index_at_589_nm_by_polarisation": {"across c": 2.47, "along c": 2.46}, "birefringence_at_long_wavelengths": 0.003, "birefringence_at_589_nm": 0.007, "abbe_number": null, "onset_of_direct_absorption_at_1_per_μm_eV": 2.92, "onset_above_band_gap_eV": 0.72, "onset_of_direct_absorption_at_10_per_μm_eV": 3.35, "direct_absorption_at_589_nm_per_μm": 0, "efficiency_of_an_ideal_solar_cell_0.5_μm_thick_by_direct_absorption_percent": 4.8}, "ground_state": {"method": "r²SCAN+rVV10", "program": "dft", "energy_above_hull_meV_per_atom": 19, "magnetic_order": "none"}, "notes_on_the_results": {"notes": ["Every transition is moved up by 0.33 eV, which without the coupling would make the least direct gap 2.52 eV, as in HSE06. The coupling narrows r²SCAN's least direct gap by 0.26 eV, to 1.92 eV, which the shift makes 2.26 eV. It narrows r²SCAN's band gap by 0.27 eV, and the same change turns the 2.47 eV in HSE06 into 2.20 eV.", "Direct absorption that is under 1 per μm, but can still matter in a thick piece, begins at the least direct gap of 2.26 eV.", "Some polarisation reaches 1 per μm at 2.87 eV, and at 3.00 eV all of them do, a spread of 0.13 eV. By axis, it is first reached at 2.87 eV across c and 3.00 eV along c.", "Up to 9 eV, the mean ε₂, smoothed, has a peak of 8.2 at 5.9 eV.", "The mean index rises by 0.1570 from 656 to 486 nm, for an Abbe number of 9.4, which doesn't count, since the crystal absorbs at or near those wavelengths.", "Sunlight (AM1.5G) offers 10.6 mA/cm² above the band gap of 2.20 eV, of which a film 500 nm thick on a mirror, with no reflection at its front, absorbs 2.8 by direct transitions. With only the radiative loss of a perfect absorber with that gap, a film's efficiency would be 4.8%.", "Without the coupling, by the same functional and shift, absorption would reach 1 per μm at 3.10 eV, which is 0.63 eV above its band gap of 2.47 eV; the spread between polarisations would be 0.14 eV; the index at 589 nm would be 2.46; a film's efficiency would be 3.3%."]}, "run_times": {"this_property": ["r²SCAN single point, 2 runs (10 atoms): 7 s (25 k-points) and 17 s (128 k-points) on 4 vCPUs (AMD EPYC).", "r²SCAN single point with band energies, 2 runs (10 atoms, 25 k-points): 17 s (bands at 24 k-points) and 18 s (bands at 49 k-points) on 4 vCPUs (AMD EPYC).", "HSE06 single point with band energies (10 atoms, 25 k-points, bands at 4 k-points): 19 s on 16 vCPUs (AMD EPYC).", "r²SCAN+SOC single point with band energies (10 atoms, 25 k-points, with a search for the band edges over many further k-points): 11 s on 16 vCPUs (AMD EPYC).", "r²SCAN+SOC single point with independent-particle optics (10 atoms, 49 k-points, 3,136-point k-mesh for the optics, 172 empty bands): 33 min on 32 vCPUs (AMD EPYC).", "r²SCAN single point with independent-particle optics (10 atoms, 49 k-points, 3,136-point k-mesh for the optics, 86 empty bands): 3.0 min on 16 vCPUs (AMD EPYC).", "r²SCAN single point with independent-particle optics (10 atoms, 49 k-points, 86 empty bands): 3.2 min on 4 vCPUs (AMD EPYC).", "Together these used 19 vCPU-hours."]}}